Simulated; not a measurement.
{"formula": "Cd2GeO4", "space_group": "Pnma", "property": "the gap in a hybrid that is tuned to an exact condition in this crystal", "method": {"name": "an optimally tuned hybrid, starting from the crystal as relaxed in r²SCAN", "program": "Our DFT code; Quantum ESPRESSO 7.5 and the patched development version 8.0dev_s227 for the tuning; Wannier90 4.0.3", "run_in": "an optimally tuned hybrid with spin–orbit coupling", "in_general": "It is a PBE-based variant of Wing et al.'s hybrid (arXiv:2012.03278). Exact exchange has a share 1/ε∞ at long range. At short range it is tuned until removing an electron from a valence Wannier function costs its level's depth. Elements beyond Ni bring spin–orbit coupling. On 16 simple solids' measured cells, ours missed measured gaps by 0.13 eV on average, 0.4 at worst, allowing for omitted zero-point motion. Quantum ESPRESSO gives the energies, Wannier90 the function, pydefect the images' term and our DFT code the bands. Our own scripts find the share and the function's level and spread, and take spin–orbit coupling and off-mesh edges from a simpler hybrid.", "caveats": ["With r²SCAN's permittivity in place of a hybrid's, this version's gaps lay 0.1 eV under the published method's on average in 16 solids, and 0.3 eV under at most."]}, "notes": ["The crystal as relaxed in r²SCAN was calculated, with no atom moved, in a hybrid based on PBE whose share of exact exchange changes smoothly with the distance between electrons, from one value to another, and is half-way at 1.3 Å. That distance, set by a range parameter of 0.2 per bohr, is held fixed. Quantum ESPRESSO and Wannier90 tuned the share, and our DFT code gave the bands."], "values": {"band_gap_by_the_optimally_tuned_hybrid_in_eV": 3.61, "excess_of_the_least_direct_gap_over_the_band_gap_by_the_optimally_tuned_hybrid_in_eV": 0, "tuned_share_of_exact_exchange_at_short_range_in_%": 25.8, "spread_of_the_Wannier_function_that_it's_tuned_on_in_Å²": 1.01}, "structure": {"cell": {"a": 11.179, "b": 6.597, "c": 5.22}, "sites": [["Cd", "4a", 0, 0, 0], ["Cd", "4c", 0.2197, 0.25, 0.4883], ["Ge", "4c", 0.4017, 0.25, 0.933], ["O", "4c", 0.0471, 0.25, 0.7105], ["O", "4c", 0.4038, 0.25, 0.2668], ["O", "8d", 0.1652, 0.539, 0.2801]], "relaxed_in": "r²SCAN", "starting_structure": "a measured one from the Crystallography Open Database"}, "notes_on_the_results": {"notes": ["At long range the share is 26.1%, the inverse of the electronic permittivity, which by perturbation theory in r²SCAN is 3.84, the mean of the principal values 3.69, 3.86 and 3.97.", "The share at short range was tuned on a Wannier function of the topmost isolated valence bands (22 per formula unit). Of the functions nearest to O, which make up 89% of the levels near the valence top, it had the highest mean level in a first trial. Its centre is at O, and its spread is 1.01 Å².", "In exact theory, taking an electron out of the highest filled level costs just that level's depth. A solid's bands are too spread out to show whether a hybrid obeys this, so it is asked of the function. In a cell of 56 atoms, with 0.56 eV added for the hole's periodic images, taking the electron out cost 0.01 eV less than the depth at a share of 26%, and 0.18 eV less than the depth at a share of 30%. A straight line through those gives the tuned share, 25.8%. An error of a tenth in the images' term would move that by 1.3 points.", "Band gap in the tuned hybrid, with spin–orbit coupling: 3.61 eV, direct, at Γ. Without the coupling the band gap is the same. The change that the coupling makes was found on a coarser k-mesh."]}, "run_times": {"this_calculation": ["Our DFT code, r²SCAN DFPT permittivity and Born charges with their ground state (28 atoms, 48 k-points, further k-points of its own for the field's response): 6.1 min on 4 vCPUs (Intel Xeon 6975P-C).", "pydefect, image-charge correction: 2 s on 4 vCPUs (Intel Xeon).", "Our DFT code, PBE-based global hybrid single point with band energies, 2 runs (28 atoms, bands at 7 k-points): 3.3 min (18 k-points) and 5.3 min (30 k-points) on 16 vCPUs (Intel Xeon).", "Our DFT code, range-separated hybrid single point, 2 runs (28 atoms): 79 s (18 k-points) and 2.4 min (30 k-points) on 16 vCPUs (Intel Xeon).", "Our DFT code, r²SCAN+SOC single point with band energies (28 atoms, 18 k-points, with a search for the band edges over many further k-points): 4 s on one H100 GPU.", "Our DFT code, PBE-based global hybrid+SOC single point (28 atoms, 18 k-points): 14 min on 32 vCPUs (Intel Xeon)."]}}